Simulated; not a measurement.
{"formula": "Eu9MgB20O41S2", "space_group": "P6_3/m", "property": "the thermal expansion, the Grüneisen parameter, and the volume and bulk modulus when warm", "method": {"name": "quasi-harmonic phonons, starting from the crystal as relaxed in r²SCAN", "program": "The DFT code; the learned potential PET-OMat", "settings": {"functional": "r2SCAN", "axes": false}, "run_in": "r²SCAN", "by_quantity": ["bulk modulus: r²SCAN, Reuss's bound at 300 K", "Grüneisen parameter: r²SCAN, quasi-harmonic to first order, at 300 K", "heat capacity: r²SCAN, quasi-harmonic to first order, at constant pressure, with the electrons' part, if any, at 300 K", "linear thermal expansion: r²SCAN, quasi-harmonic to first order, at 300 K; a mean over directions", "mean linear thermal expansion: r²SCAN, quasi-harmonic to first order; a mean over directions"], "in_general": "Phonons at a few wavevectors are calculated with the crystal pulled and pushed, after relaxing it in the chosen functional. Grüneisen's relation gives the expansion, at the volume of 0 K. Further anharmonicity and magnetic disorder are left out. For 50 simple crystals at 300 K, PBEsol and r²SCAN were typically 5–10% off measurement, and one time in ten a quarter off (Adachi, 2009; Corruccini and Gniewek, 1961; others). The DFT code gives the forces and stresses. Our own scripts take the compliance and the phonons by finite differences, and sum over the modes. Learned potentials, on structures that they relaxed, usually guide the choice of wavevectors and swelling.", "caveats": ["Learned potentials only chose its wavevectors and screened its stability.", "The ground state's runs didn't search the filling of the open d or f shell, so a state of lower energy, perhaps with a gap, may have been missed.", "This first-order formula was chosen here over the full quasi-harmonic one because it matched measured expansions better, and this crystal may have been among those compared."]}, "values": {"mean_linear_thermal_expansion_at_300_K_by_r²SCAN_in_10⁻⁶/K": 7.3, "mean_linear_thermal_expansion_from_300_to_1000_K_by_r²SCAN_in_10⁻⁶/K": 8.9, "mean_Grüneisen_parameter_at_300_K_by_r²SCAN": 1.23, "thermal_pressure_coefficient_at_300_K_by_r²SCAN_in_MPa/K": 2.91, "Reuss_bulk_modulus_at_300_K_by_r²SCAN_in_GPa": "130.8 (and 139.0 at 0 K without vibrations)", "heat_capacity_at_constant_pressure_at_300_K_by_r²SCAN_in_J/(K·mol_of_atoms)": 14.7, "volume_at_300_K_with_vibrations_by_r²SCAN_in_Å³_per_atom": "10.28 (and 10.15 without them)", "mean_linear_thermal_expansion_at_300_K_in_the_full_quasi-harmonic_approximation_by_r²SCAN_in_10⁻⁶/K": 7.5, "share_of_the_positive_part_of_the_expansion_at_300_K_that_modes_with_a_negative_Grüneisen_parameter_cancel_by_r²SCAN_in_%": 0}, "structure": {"cell": {"a": 8.271, "c": 25.019}, "sites": [["Eu", "6h", 0.0838, 0.3151, 0.25], ["Eu", "12i", 0.1088, 0.769, 0.6016], ["Mg", "2b", 0, 0, 0], ["B", "4f", "1/3", "2/3", 0.5284], ["B", "12i", 0.1365, 0.5018, 0.7], ["B", "12i", 0.1336, 0.7272, 0.0394], ["B", "12i", 0.1451, 0.6281, 0.1346], ["O", "4f", "1/3", "2/3", 0.5857], ["O", "6h", 0.4192, 0.392, 0.25], ["O", "12i", 0.0273, 0.3989, 0.6549], ["O", "12i", 0.0788, 0.8527, 0.053], ["O", "12i", 0.1167, 0.5946, 0.0757], ["O", "12i", 0.1795, 0.697, 0.6968], ["O", "12i", 0.186, 0.4815, 0.1523], ["O", "12i", 0.2013, 0.729, 0.511], ["S", "4e", 0, 0, 0.1811]], "relaxed_in": "r²SCAN", "starting_structure": "a measured one from the Crystallography Open Database"}, "notes_on_the_results": {"notes": ["Thermal expansion, quasi-harmonic to first order, in the DFT code with r²SCAN. The phonons are frozen waves at one special wavevector, in a supercell of 292 atoms, with the crystal pulled and pushed by up to 0.8%. The wavevectors were chosen by the learned potential PET-OMat, which gives 6.5 × 10⁻⁶/K for the mean coefficient, on a structure that the potential relaxed and DFT didn't. In our tests on smaller cells such a set typically missed a denser one's mean coefficient by 1%, and one time in ten by 4%.", "At 300 K the mean linear coefficient is 7.3 × 10⁻⁶/K. The mean coefficient is 3.8 at 100 K, 6.1 at 200 K, 8.1 at 400 K, 8.6 at 500 K, 9.2 at 700 K, 9.7 at 1000 K and 9.9 at 1300 K, and averages 8.9 from 300 to 1000 K. The modes and the stiffness are kept as at 0 K, so a real crystal's coefficient usually rises further when hot.", "At 300 K the coefficient is the mean Grüneisen parameter, 1.23, times the heat capacity, 2.37 J/(K cm³), over three times the bulk modulus, 133.4 GPa by Reuss's bound, all at the volume that zero-point motion gives at 0 K. The first two multiply to the thermal pressure coefficient, by which the pressure rises at fixed volume: 2.91 MPa/K. The full quasi-harmonic approximation, which lets the crystal soften as it swells and here, as a simplification, takes each frequency as a straight line in the strain, gives 7.5 × 10⁻⁶/K, which is no surer.", "The lowest third of the modes, at 182 cm⁻¹ on average and with 45% of their kinetic energy on O, have a Grüneisen parameter of 1.75, and add 5.5 × 10⁻⁶/K to the mean coefficient. For the middle third (527 cm⁻¹, 79% on O) those are 0.66 and 1.3, and for the highest (1017 cm⁻¹, 55% on B) 0.64 and 0.4. In our test, a finer set of wavevectors typically moved such a parameter by under 0.1, but by up to 0.4, and a frequency by up to 6%. No mode at these wavevectors has a negative Grüneisen parameter.", "Zero-point motion changes the static crystal's volume by +0.88%, and warming to 300 K by a further +0.41%, which makes 10.28 Å³ per atom. That takes the bulk modulus from the static crystal's 139.0 GPa to 130.8. The heat capacity at 300 K is 14.6 J/(K·mol of atoms) at constant volume, and 14.7 at constant pressure. Of each, 0.2 is the electrons'.", "The calculated modes' frequencies follow, in cm⁻¹ at the volume of 0 K, with each one's Grüneisen parameter under an even pressure in brackets. At A: 4 × 21 (1.06), 2 × 45 (1.96), 4 × 56 (1.62), 4 × 72 (2.40), 4 × 80 (2.48), 2 × 91 (3.69), 2 × 96 (3.04), 4 × 99 (1.29), 2 × 101 (2.97), 4 × 105 (2.00), 4 × 106 (2.32), 2 × 107 (2.99), 2 × 113 (2.29), 4 × 114 (2.06), 4 × 122 (2.19), 2 × 130 (1.63), 2 × 133 (1.55), 2 × 139 (1.65), 4 × 149 (1.75), 2 × 157 (1.78), 4 × 159 (2.53), 2 × 168 (1.80), 4 × 171 (2.05), 2 × 180 (1.47), 4 × 186 (1.31), 2 × 187 (0.95), 2 × 197 (0.83), 2 × 204 (1.29), 4 × 205 (1.94), 4 × 211 (1.78), 2 × 217 (1.10), 2 × 222 (1.95), 4 × 224 (1.59), 4 × 230 (1.06), 2 × 232 (1.35), 4 × 238 (1.28), 4 × 246 (1.08), 2 × 251 (1.87), 2 × 255 (1.84), 4 × 272 (1.48), 2 × 279 (1.18), 4 × 282 (1.75), 2 × 292 (0.86), 4 × 296 (1.59), 4 × 309 (1.13), 2 × 318 (1.39), 4 × 321 (1.21), 4 × 325 (1.45), 2 × 329 (1.44), 4 × 333 (0.92), 4 × 340 (0.85), 2 × 346 (1.25), 4 × 351 (1.25), 2 × 357 (1.37), 4 × 366 (0.73), 2 × 383 (0.68), 4 × 384 (0.64), 4 × 398 (0.65), 4 × 410 (0.67), 2 × 414 (1.10), 2 × 426 (0.93), 4 × 430 (0.68), 4 × 435 (0.61), 4 × 453 (0.64), 2 × 463 (1.03), 4 × 470 (0.77), 4 × 476 (0.81), 2 × 493 (0.74), 2 × 504 (0.79), 4 × 506 (0.69), 4 × 507 (0.63), 2 × 516 (0.88), 4 × 543 (0.68), 2 × 565 (0.17), 2 × 568 (0.64), 4 × 569 (0.31), 2 × 577 (0.49), 4 × 593 (0.23), 2 × 599 (0.79), 2 × 606 (0.36), 4 × 627 (0.36), 2 × 639 (0.50), 4 × 644 (0.31), 4 × 647 (0.34), 2 × 654 (0.52), 4 × 657 (0.28), 2 × 660 (0.57), 2 × 673 (0.50), 2 × 677 (0.51), 4 × 681 (0.27), 2 × 695 (0.27), 4 × 700 (0.10), 2 × 702 (0.17), 4 × 703 (0.11), 2 × 706 (0.38), 2 × 710 (0.42), 2 × 741 (0.41), 2 × 745 (0.43), 2 × 764 (0.44), 4 × 771 (0.48), 2 × 773 (0.41), 4 × 784 (0.54), 2 × 793 (0.36), 2 × 795 (0.32), 4 × 811 (0.92), 4 × 830 (0.52), 4 × 846 (0.67), 2 × 850 (0.98), 2 × 850 (0.99), 4 × 875 (0.56), 4 × 887 (0.63), 4 × 893 (0.53), 2 × 902 (0.86), 4 × 916 (0.73), 2 × 919 (1.15), 2 × 930 (0.83), 2 × 936 (0.63), 2 × 947 (0.55), 4 × 968 (0.81), 4 × 987 (0.63), 2 × 991 (0.60), 4 × 1004 (0.60), 2 × 1012 (0.62), 2 × 1013 (0.59), 4 × 1014 (0.77), 4 × 1038 (0.52), 4 × 1042 (0.47), 4 × 1055 (0.68), 2 × 1076 (0.52), 2 × 1095 (0.64), 4 × 1097 (0.71), 2 × 1106 (0.60), 4 × 1112 (0.73), 4 × 1141 (0.93), 2 × 1149 (0.75), 4 × 1164 (0.89), 2 × 1193 (0.95), 2 × 1213 (0.91), 4 × 1283 (0.54), 4 × 1287 (0.53), 4 × 1295 (0.47), 4 × 1307 (0.45), 2 × 1334 (0.48), 2 × 1339 (0.49), 2 × 1365 (0.49), 2 × 1371 (0.54).", "In DFT the crystal is stable at the wavevectors that were calculated, near the volume that zero-point motion gives it, and hasn't been tested elsewhere. The electrons are smeared by 0.25 eV, which can hide an instability that comes from states near the Fermi level. The crystal is stable throughout the zone in the learned potential PET-OMat, on a structure that the potential relaxed and DFT didn't. Left out are defects, melting and other changes of phase, and any anharmonicity beyond the modes' shift with strain. The spins keep their order at 0 K, so what its loss does to the volume, which makes Invar and other magnets shrink, is left out too. Eu keeps one valence at every temperature here, though in some real metals that changes, and the volume with it."], "on_the_method": {"caveats": ["The wavevectors were chosen by the learned potential PET-OMat, which gives 6.5 × 10⁻⁶/K for the mean coefficient, on a structure that the potential relaxed and DFT didn't. In our tests on smaller cells such a set typically missed a denser one's mean coefficient by 1%, and one time in ten by 4%.", "For the middle third (527 cm⁻¹, 79% on O) those are 0.66 and 1.3, and for the highest (1017 cm⁻¹, 55% on B) 0.64 and 0.4. In our test, a finer set of wavevectors typically moved such a parameter by under 0.1, but by up to 0.4, and a frequency by up to 6%."]}}, "run_times": {"this_calculation": ["The learned potential PET-OMat, relaxation, and quasi-harmonic phonons in supercells (146-atom unit cell): 75 min on 16 vCPUs (AMD EPYC).", "r²SCAN single point, 82 runs (146 atoms, 50 k-points, spin-polarised): 2.9 to 15 min each on 16 vCPUs, summing to 6.9 h.", "r²SCAN single point, 74 runs (292 atoms, 16 k-points, spin-polarised): 8.4 to 36 min each on 32 vCPUs, summing to 16 h.", "Together these used 628 vCPU-hours."]}}